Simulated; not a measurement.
{"formula": "HfO2", "space_group": "P2_1/c", "property": "point defect", "of": {"defect": "P on Hf's site"}, "method": {"name": "HSE06 supercell at one k-point, with the atoms relaxed from where r²SCAN left them after a search in PBEsol, and corrected for its size, with r²SCAN's changes of energy in a larger supercell of 144 atoms", "program": "VASP 6.6.1, with our DFT code for the band gap and the permittivities, and pydefect 0.10.1 for the correction", "known_error": "Twenty donors' levels were 0.13 eV from measured ones on average, but the eight deeper than 0.1 eV were 0.3 off and the worst 1.2; those tests had no larger supercell and no relaxation in the hybrid. This method failed a later check on impurities of many sorts, though it would have passed without the cases in Ge. It missed 11 of 52 measured levels, and we allowed at most a fifth. With each missed one put at a band edge, it was off by 17% of the gap on average, and a guess of mid-gap by 24%. That leaves out 54 more, which it hadn't settled or hadn't been run for. Of the 33 in hosts other than Ge it missed 2, and was off by 9%, against that guess's 24%."}, "notes": ["Charges from +1 to −1 were calculated, in a supercell of 72 atoms whose images lie 9.5 Å apart. There, at one mean-value k-point, away from Γ, VASP relaxed 23 defect structures with PBEsol, and then, with r²SCAN, the best at each charge that the defect held. A relaxation stops, often at its first step in the second functional, once it is predicted to gain under 4 meV more in the first or 8 meV in the second, and that gain is counted. One that runs out of steps may have up to 50 meV left. The size correction (after Kumagai and Oba) uses a static permittivity of 15 to 20 by axis.", "Only the nearest neighbours are listed, so longer bonds may be left out.", "The remaining notes are on the crystal's structure and ground state.", "The gap in r²SCAN is typically 20 to 30% too narrow, by our tests."], "caution": "Some of these results are doubtful; see the notes after them.", "values": {"host_band_gap_eV": 5.72, "stable_charges": [1, -1], "transition_levels": [{"charges": "+1/-1", "above_valence_band_eV": 3.11, "below_conduction_band_eV": 2.6}]}, "structure": {"cell": {"a": 5.115, "b": 5.181, "c": 5.296, "beta": 99.48}, "sites": [["Hf", "4e", 0.2238, 0.0419, 0.2918], ["O", "4e", 0.0519, 0.7424, 0.5216], ["O", "4e", 0.4302, 0.1667, 0.6556]], "relaxed_in": "r²SCAN", "starting_structure": "a measured one from the Crystallography Open Database"}, "ground_state": {"method": "r²SCAN", "program": "our DFT code", "energy_above_hull_meV_per_atom": 0, "magnetic_order": "none"}, "notes_on_the_results": {"notes": ["VASP then relaxed the perfect cell and three of the defect's structures in HSE06, on the same lattice. The perfect cell's atoms moved by up to 0.01 Å, which gained 0.02 eV, and the defect's structures were given the same moves beforehand. The valence-band top is the perfect cell's highest level, moved by r²SCAN's step from its k-point to the true top. The gap of 5.72 eV is HSE06's by our DFT code on r²SCAN's structure, plus the 0.03 eV by which relaxing widened it at the cell's k-point. These values leave out spin–orbit coupling, which hardly changes the ground state's gap.", "With r²SCAN, VASP also relaxed the states that are stable or nearly so in a larger supercell, of 144 atoms whose images lie 12.4 Å apart, and corrected them likewise. That changed their energies by +0.13 eV at +1, +0.03 eV at 0 and +0.04 eV at −1. HSE06 wasn't run in that cell, and its energies at those charges are given the same changes.", "As the Fermi level rises through the gap, the defect's charge goes from +1 to −1. (+1/−1) lies 3.11 eV above the valence-band top and 2.60 eV below the conduction-band bottom. It takes more than one electron at once (negative U), and there the charge 0 lies 0.52 eV higher.", "Counting from the valence-band top, the study from r²SCAN's energies, in HSE06's gap of 5.69 eV on r²SCAN's structure, has (+1/−1) at 3.02 eV.", "At a charge of +1, it has 4 O at 1.52 to 1.59 Å, where Hf had 7 O at 2.04 to 2.25 Å (of which 3 O are now 2.98 to 3.01 Å away), and lies 0.7 Å off the site, and one O atom has moved 0.9 Å towards the defect's site. At a charge of −1, it has 3 O at 1.63 to 1.68 Å, where Hf had 7 O at 2.04 to 2.25 Å (of which 4 O are now 2.75 to 2.84 Å away), and lies 0.6 Å off the site.", "The defect's own relaxation in HSE06 gained 0.03 eV at +1, 0.01 eV at 0 and 0.01 eV at −1.", "HSE06 often makes so wide a gap too narrow, by a few tenths of an eV or, in the widest, by over 2 eV, so levels may lie further from one edge or both than is given, and one just inside the true gap may be missed.", "The functionals r²SCAN and HSE06 agree that this defect can turn positive (a donor level) or negative (an acceptor level), and that it is stable at a charge of +1 and −1. A level counts here however deep it is, and needn't dope the crystal. The one level that can be compared is (+1/−1): r²SCAN and HSE06 put it 53% and 54% of the way up their gaps, and differ by 1% of the gap. These results aren't independent: the hybrid starts from r²SCAN's structures and spins and tries no other charge, and r²SCAN takes HSE06's band edges. The defect wasn't calculated in DD-RSH-CAM.", "Across a series of dopants on Hf's site in this crystal, r²SCAN and HSE06 agree on the trend of the levels that both give as values. Among 7 dopants, 18 pairs of those levels have the same charges and lie at least 5% of the gap apart in some functional, and both put 18 of these pairs in the same order. That leaves out any level that one of them doesn't settle, on which they may agree less. On whether a dopant can turn positive, negative, both or neither anywhere in the gap, they agree for 7 of the 7 whose stable charges both give. DD-RSH-CAM has too few of those levels to be compared."]}, "run_times": {"this_property": ["Our DFT code, r²SCAN single point (12 atoms, 72 k-points): 15 s on 4 vCPUs (Intel Xeon).", "Our DFT code, HSE06 single point with band energies (12 atoms, 40 k-points, bands at 5 k-points): 63 s on 16 vCPUs (Intel Xeon).", "Our DFT code, r²SCAN single point with band energies (12 atoms, 126 k-points, bands at 4 k-points): 15 s on 4 vCPUs (Intel Xeon).", "Our DFT code, r²SCAN DFPT Γ-point phonons, permittivity and Born charges with their ground state (12 atoms, 72 k-points, further k-points of its own for the field's response): 29 s on 16 vCPUs (Intel Xeon).", "pydefect, finite-size charge corrections, 25 runs: 2 to 4 s each on 4 vCPUs, summing to 68 s.", "Its runs, timed or not, include those on the perfect crystal, and the semilocal search for the defect's structures."]}}